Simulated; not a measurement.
{"material": "amorphous In₅₉Ga₂₂Al₁₉ oxide", "nominal_atomic_percent": {"Al": 7.6, "Ga": 8.8, "In": 23.6, "O": 60.0}, "how_its_cells_were_made": "The learned potential PET-MAD-S 1.6 cooled 6 melts of about 100 atoms (starting temperature 3500 to 4000 K) at 76 to 87 K/ps, with its pressure corrected to DFT's, to 45% of their starting temperature, and then to 300 K in a few ps. VASP, in r²SCAN+rVV10 without spin, then relaxed each glass's atoms and volume at 0 K. Springs kept the hot anions from pairing. So fast a quench leaves more disorder than a real glass has, and the composition may really crystallise or unmix.", "cell": "Number 4 of 6. One cell's values scatter about the glass's.", "atoms_in_the_cell": {"Al": 7, "Ga": 9, "In": 24, "O": 60}, "structure": {"method": "A learned potential's quench, last relaxed in r²SCAN+rVV10 by our DFT code.", "cubic_cell_side_angstrom": 10.903, "positions_angstrom": {"Al": [[5.06, 3.7, 10.22], [0.67, 2.27, 7.55], [4.33, 6.57, 8.92], [3.7, 3.43, 3.84], [9.07, 4.96, 3.9], [3.15, 5.14, 1.3], [5.88, 1.05, 9.15]], "Ga": [[9.74, 2.21, 5.37], [1.43, 5.48, 7.91], [2.21, 0.06, 8.54], [8.84, 0.6, 8.13], [6.51, 7.91, 3.56], [8.6, 7.83, 1.0], [4.41, 8.06, 0.68], [2.31, 10.19, 1.15], [7.1, 10.86, 5.31]], "In": [[6.68, 10.63, 1.31], [6.91, 8.77, 9.17], [4.32, 10.77, 3.89], [1.33, 4.75, 4.61], [10.13, 8.38, 8.63], [6.2, 5.21, 2.22], [8.2, 2.52, 0.27], [7.51, 3.16, 6.89], [1.3, 7.49, 10.8], [9.41, 5.79, 6.7], [9.16, 8.7, 5.65], [1.79, 8.68, 5.75], [3.59, 7.21, 3.49], [10.73, 7.21, 3.2], [4.65, 9.24, 7.06], [6.98, 2.36, 3.29], [1.64, 1.29, 4.48], [2.52, 2.05, 1.08], [9.78, 10.7, 2.68], [0.04, 0.46, 10.48], [4.05, 2.69, 6.81], [7.57, 5.36, 9.83], [4.69, 5.83, 6.06], [0.22, 4.31, 10.45]], "O": [[9.03, 6.59, 4.65], [8.22, 4.72, 8.01], [5.65, 4.01, 6.49], [6.41, 1.2, 10.82], [9.25, 1.41, 9.85], [8.53, 10.56, 6.44], [0.93, 3.78, 8.5], [0.63, 10.83, 1.55], [10.29, 9.1, 3.9], [2.18, 2.77, 3.07], [0.05, 8.63, 6.73], [2.47, 0.26, 10.4], [1.66, 5.53, 0.52], [9.14, 4.38, 10.84], [5.61, 6.33, 4.14], [7.91, 4.21, 2.88], [7.16, 1.51, 8.05], [10.45, 1.12, 4.12], [7.36, 9.09, 4.6], [6.26, 0.37, 3.27], [4.83, 2.48, 8.97], [8.09, 7.32, 10.2], [2.66, 8.42, 1.45], [3.46, 7.54, 10.05], [5.37, 5.3, 9.51], [2.68, 9.53, 7.55], [6.54, 3.94, 0.33], [4.92, 8.75, 2.91], [7.39, 7.02, 2.17], [8.37, 1.37, 1.99], [3.71, 3.69, 0.46], [5.51, 7.53, 7.97], [4.53, 6.3, 1.37], [2.36, 10.26, 4.49], [10.37, 7.35, 1.19], [0.77, 2.78, 5.74], [0.44, 0.62, 8.38], [5.25, 3.49, 3.02], [2.47, 1.63, 7.49], [5.89, 8.98, 0.23], [5.5, 10.31, 8.68], [8.58, 7.56, 7.41], [0.5, 9.24, 10.03], [0.54, 5.69, 6.34], [9.69, 2.1, 7.21], [3.26, 4.31, 5.42], [3.53, 0.41, 1.96], [3.85, 1.86, 4.81], [1.64, 7.15, 4.21], [10.71, 5.04, 3.27], [0.36, 6.44, 9.12], [8.49, 9.6, 1.42], [5.34, 10.68, 5.78], [0.71, 2.44, 0.25], [7.69, 1.8, 5.15], [3.82, 7.77, 5.64], [8.66, 9.86, 9.07], [9.05, 4.0, 5.39], [3.24, 5.79, 7.79], [3.04, 5.12, 3.06]]}}, "density": {"method": "The volume that VASP's r²SCAN+rVV10 gave after the learned potential's quench.", "known_error": "It was 4% from the measured density (root mean square) in 45 oxide glasses and dense films.", "g_per_cm3": 5.81}, "thermal_conductivity": {"method": "Calculated by the harmonic theory of Allen and Feldman, in r²SCAN+rVV10 without spin, by our plane-wave PAW DFT code. That relaxed the cell's atoms again at its volume, to 0.003 eV/Å, and found its force constants by perturbation theory, at 500 eV and Γ. They were interpolated to 4×4×4 wavevectors, with the long-ranged forces of the Born charges. A mode's diffusivity sums its couplings to the others by the heat flux, and we gave that sum's delta function a Gaussian's standard deviation of 1.1 meV, which is four spacings of the lower half of the modes. The modes have Bose–Einstein statistics, and the structure is frozen at every temperature. Anharmonicity, the long free paths of sound waves, any electrons' heat and a film's interfaces are left out.", "known_error": "It usually reads low, and it failed its check on films. For about 55 bulk oxide glasses at room temperature, it gave a median 0.8 of the measured value, and 0.65 to 1.1 for eight in ten. About a quarter of those were measured as diffusivities, which we multiplied by our own heat capacities. For 19 oxide and nitride films the median was 0.8 too, but that range was 0.5 to 1.6, and it predicted the changes between one laboratory's films no better than assuming none. In–Zn and In–Ga–Zn oxides read 0.45 to 0.75, and no oxide of Hf or Zr could be checked. Other temperatures are nearly unchecked, and the cold values can be much lower still, as Si₃N₄'s was at 100 K.", "at_300_k_w_per_m_k": 0.734, "along_x_y_and_z_at_300_k_w_per_m_k": [0.75, 0.777, 0.676], "by_temperature_w_per_m_k": {"100 K": 0.416, "150 K": 0.544, "200 K": 0.631, "250 K": 0.692, "300 K": 0.734, "400 K": 0.787, "500 K": 0.817, "600 K": 0.834}}, "dielectric_response": {"method": "Perturbation theory in r²SCAN+rVV10 by our DFT code, on a shifted 2×2×2 mesh, with the ions' part from the harmonic modes at Γ. One soft mode can dominate that part in a cell.", "known_error": "These weren't themselves checked against measurements. In 356 oxide cells both constants were a median 2% above those of a method in VASP, whose static constant erred by about 25% against measured oxides. That one was 1.6 to 1.8 times too high for five of nine films with much La or Zr, and only 0.4 to 0.6 of the four highest measured constants, those of Nb₂O₅, SrTa₂O₆, LaLuO₃ and a bismuth borate.", "electronic_dielectric_constant": 3.89, "static_dielectric_constant": 12.6, "mean_born_charges_e": {"Al": 2.73, "Ga": 2.92, "In": 3.2, "O": -2.04}}, "run_times": ["r²SCAN+rVV10 relaxation, perturbation theory with a field and Allen–Feldman sums in our DFT code (100 atoms): 575 s on 16 vCPUs (AMD EPYC)."]}